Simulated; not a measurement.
{"formula": "Fr2YbInI6", "space_group": "Fm-3m", "property": "magnetic ground state among collinear orders", "method": {"name": "r²SCAN+rVV10", "program": "dft", "known_error": "On compounds of Ce, Yb and the actinides in our tests, it told rightly whether a magnet has a net moment or is an antiferromagnet in 29 of 41, and gave moments to 30 of 43 that have no magnetic order."}, "notes": ["The moments are spins alone, and a site's is that within a sphere whose radius is about 0.4 of its atom's shortest bond.", "The values with spin–orbit coupling rest on a further run, with no atom moved and the spins started along c. All the others leave it out.", "Nearly all the compounds of Fr from which the hull is built are copies of like elements' compounds, so a missing competing phase is likelier than usual.", "r²SCAN binds trivalent Yb too weakly, by about 0.6 eV for each Yb atom beyond its usual error, and divalent YbCl₂ by 0.4, in our tests against measurement. It also puts Yb's filled 4f levels too high, which narrows the gap of a compound of divalent Yb or closes it.", "r²SCAN+rVV10 can give a metal moments that are too large, or that the real one lacks, and can choose the wrong order."], "caution": "Some of these results are doubtful; see the notes after them.", "values": {"magnetic_order": "antiferromagnetic", "kind_of_order_is_decided_in_this_method": false, "net_moment_μB_per_formula_unit": 0.0, "site_moments_μB": {"Yb": [0.39, -0.39], "In": [0.06, -0.06]}, "with_spin_orbit": {"sizes_of_spin_moments_μB": {"Yb": 0.3}}, "without_it_on_the_same_k_points": {"sizes_of_spin_moments_μB": {"Yb": 0.39}}, "list_of_orders": [{"order": "parallel spins", "energy_meV_per_magnetic_atom": 0}, {"order": "the ground state's order (spins opposed in 2/3 of the Yb–Yb pairs at 8.69 Å)", "energy_meV_per_magnetic_atom": 7.3}, {"order": "spins opposed in half of the Yb–Yb pairs at 8.69 Å", "energy_meV_per_magnetic_atom": 10.7}]}, "structure": {"cell": {"a": 12.285}, "sites": [["Fr", "8c", 0.25, 0.25, 0.25], ["Yb", "4a", 0, 0, 0], ["In", "4b", 0.5, 0.5, 0.5], ["I", "24e", 0.2458, 0, 0]], "relaxed_in": "r²SCAN+rVV10", "starting_structure": "a guess, made by putting other elements into another crystal's structure, with its cell estimated from like compounds, by learned potentials and a fit to DFT's volumes"}, "ground_state": {"method": "r²SCAN+rVV10", "program": "dft", "energy_above_hull_meV_per_atom": 26}, "notes_on_the_results": {"notes": ["By their coarse meshes of k-points, the list's energies can be several meV off.", "The magnetic order is undecided, since the lowest states are too close to rank with confidence. One of them has a net moment of 0.9 μB per formula unit, and the values are for another. Spins are opposed in 2/3 of the Yb–Yb pairs at 8.69 Å and in none at 12.29 Å. The spins form alternating (100) layers, 6.1 Å apart.", "This is the lowest state found from 11 collinear starts. The list's distances and energies, per Yb, are from rougher runs with fewer k-points, on one structure close to the final one. With the two compared states relaxed and with the full k-points, this state lies 0.6 meV per Yb below parallel spins.", "The starting structure's symmetry leaves electrons in a partly filled degenerate level, so strains that split it were tried too, and led to this state. Parallel spins weren't found with the same distortion, so the small difference between the two may hold more than a coupling of the spins.", "Spin–orbit coupling, which the search of orders leaves out, splits an f shell's levels by itself, so the real crystal may gain nothing by distorting.", "A distortion to a lower symmetry shifts atoms by up to 0.01 Å, which is averaged out in the structure that is given.", "With an open 4f shell on Yb, the crystal may really have a gap: in our tests r²SCAN left none in NaYbS₂, to which HSE06 gave 2.2 eV."]}}